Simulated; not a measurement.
{"formula": "Sc8As4PS3", "space_group": "R-3m", "property": "relaxed structure and formation energy", "method": {"name": "r²SCAN", "program": "dft", "known_error": "On compounds other than oxides and halides in our tests, it missed measured formation enthalpies by 0.06 eV per atom and volumes by 1.6% on average. Its competing phases and elements may have used any of our builds. Put on one zero, their energies agreed within 0.13 meV per atom in nine of ten, but about one magnetic run in fifty ended in another state."}, "notes": ["A learned potential took the relaxation's first steps, and DFT finished it. No distortion of lower symmetry was looked for, except any that an order of spins or orbitals brings, so the crystal may be unstable against one.", "The hull is built from a list of measured and predicted phases of these elements, in the same method. Most of those were relaxed by a learned potential and then loosely by DFT, which in a few left the potential's cell as it was.", "In our tests the cohesive energies of 22 transition metals missed by 0.4 eV per atom on average, and a compound carries its elements' errors in proportion.", "The states at the Fermi level are averaged over about 0.1 eV.", "A label such as Sc1 counts that element's sites, in the structure's order.", "The formation energy is relative to hcp Sc (ferromagnetic in r²SCAN, unlike the real metal; the moments lower that metal by about 40 meV per Sc atom), black As (not its usual form), black P (measured enthalpies usually start from red P or else from white P, which lies higher) and orthorhombic S₈.", "Our list of phases has no other structure of this formula, so none was compared."], "values": {"formation_energy_eV_per_atom": -1.832, "energy_above_hull_meV_per_atom": 7, "cohesive_energy_eV_per_atom": 5.33, "band_gap_eV": 0.0, "states_at_fermi_level_per_eV_per_atom": 0.33, "unenhanced_sommerfeld_coefficient_mJ_per_K2_per_mol_of_atoms": 0.79, "density_g_per_cm3": 4.24, "volume_Å3_per_atom": 19.25, "magnetic_order": "none", "dimensions_of_bonding": 3, "is_polar": false, "nearest_neighbours_Å": {"Sc–P": 2.65, "Sc–As": 2.68, "Sc–S": 2.68}, "neighbours": {"Sc1": "3 S at 2.68 Å and 3 As at 2.68 Å [ScS₃As₃ octahedron]", "Sc2": "1 P at 2.65 Å, 2 S at 2.68 Å and 3 As (2 at 2.68 and 1 at 2.71 Å) [ScPS₂As₃ octahedron]", "As1": "6 Sc at 2.71 Å", "As2": "6 Sc at 2.68 Å", "P": "6 Sc at 2.65 Å", "S": "6 Sc at 2.68 Å"}, "shortest_distances_of_other_pairs_Å": {"Sc–Sc": 3.74}, "lowest_mixture_of_other_formulas": [{"formula": "Sc3As2S", "space_group": "Immm", "share_of_atoms": 0.75, "formation_energy_eV_per_atom": -1.797, "structure_is_from": "OQMD"}, {"formula": "Sc2PS", "space_group": "R-3m", "share_of_atoms": 0.25, "formation_energy_eV_per_atom": -1.966, "structure_is_by_analogy": true}], "energy_above_that_mixture_meV_per_atom": 7}, "structure": {"cell": {"a": 7.581, "c": 18.561}, "sites": [["Sc", "6c", 0, 0, 0.25], ["Sc", "18h", 0.1648, 0.8352, 0.5821], ["As", "3a", 0, 0, 0], ["As", "9e", 0.5, 0, 0], ["P", "3b", 0, 0, 0.5], ["S", "9d", 0.5, 0, 0.5]], "relaxed_in": "r²SCAN", "before_relaxation": {"source": "a calculated one from the Alexandria database", "space_group": "R-3m", "cell": {"a": 7.593, "c": 18.599}, "sites": [["Sc", "6c", 0, 0, 0.2494], ["Sc", "18h", 0.1649, 0.8351, 0.5815], ["As", "3a", 0, 0, 0], ["As", "9e", 0.5, 0, 0], ["P", "3b", 0, 0, 0.5], ["S", "9d", 0.5, 0, 0.5]]}}, "notes_on_the_results": {"notes": ["Through its 3 As and 3 S, Sc1 shares edges with 12 Sc, and corners with 6 Sc (Sc–S/As–Sc 180°). Through its 3 As, 1 P and 2 S, Sc2 shares edges with 12 Sc, and corners with 6 Sc (Sc–P/S/As–Sc 180°).", "No lower state came from starting with parallel spins."]}, "run_times": {"relaxation_and_ground_state": ["The learned potential PET-MAD, first guess at the structure, which DFT may not use (16 atoms): 17 s on 4 vCPUs (AMD EPYC).", "r²SCAN single point, 2 runs (16 atoms): 12 s (3×3×3 k-mesh, spin-polarised) and 12 s (5×5×5 k-mesh, light settings) on 4 vCPUs (AMD EPYC).", "r²SCAN single point, 3 runs (16 atoms): from 8 s (5×5×5 k-mesh, spin-polarised, light settings) to 20 s (9×9×9 k-mesh) on 16 vCPUs, summing to 36 s.", "r²SCAN relaxation (16 atoms, 5×5×5 k-mesh, 5 steps): 12 s on 16 vCPUs (AMD EPYC).", "r²SCAN single point with band energies (16 atoms, 196 k-points, bands at 101 k-points): 17 s on 16 vCPUs (AMD EPYC).", "Together these used 20 vCPU-minutes."]}}